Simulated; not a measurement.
{"formula": "Ra4CaU3O12", "space_group": "C2/m", "property": "relaxed structure and formation energy", "method": {"name": "r²SCAN+U (U = 1 eV on uranium)", "program": "dft", "known_error": "On oxides and halides of Ce and uranium in our tests, it missed measured formation enthalpies by 0.04 eV per atom on average."}, "notes": ["DFT took every step of the relaxation. No distortion of lower symmetry was looked for, except any that an order of spins or orbitals brings, so the crystal may be unstable against one.", "The values with spin–orbit coupling rest on a further run, with no atom moved and the spins started along c. All the others leave it out.", "The hull is built from a list of measured and predicted phases of these elements, in the same method. Most of those were relaxed by a learned potential and then loosely by DFT, which in a few left the potential's cell as it was.", "The energies of the metals with a U, and of O₂, F₂ and Cl₂, each have a shift that is fitted to measured formation enthalpies.", "A label such as Ra1 counts that element's sites, in the structure's order.", "The formation energy is relative to bcc Ra, fcc Ca, uranium's fitted energy and O₂'s fitted energy.", "Nearly all the compounds of Ra from which the hull is built are copies of like elements' compounds, so a missing competing phase is likelier than usual.", "The moments on uranium are the spins alone, without the orbital moment, which opposes the spin and is usually as large or larger. The real moments on uranium, and their order, may be quite different, or they may vanish.", "Radium and uranium have no stable isotopes, so this crystal is radioactive.", "The formation energy isn't corrected for spin–orbit coupling.", "In our tests on UO₂, CeO₂ and CeF₃, the gap in r²SCAN+U was about 1 to 3 eV too narrow (against the measured gaps in Chen and Kaltsoyannis, J. Phys. Chem. C 126, 11426, 2022; Lukens et al., Chemical Science, 2023; and Itoh et al., Journal of Luminescence, 2009).", "With spin–orbit coupling a gap in r²SCAN+U is usually too narrow, so it needn't be nearer the real one than the gap without.", "r²SCAN+U can choose the wrong magnetic order, or give one to a crystal that really has none.", "With a U, an order of the f orbitals can distort a crystal far more than it really does."], "caution": "Some of these results are doubtful; see the notes after them.", "values": {"formation_energy_eV_per_atom": -3.414, "energy_above_hull_meV_per_atom": 0, "band_gap_eV": 1.09, "density_g_per_cm3": 8.77, "volume_Å3_per_atom": 17.52, "magnetic_order": "antiferromagnetic", "kind_of_order_is_decided_in_this_method": true, "net_moment_μB_per_formula_unit": 0.0, "band_gap_with_spin_orbit_eV": 0.67, "dimensions_of_bonding": 3, "is_polar": false, "nearest_neighbours_Å": {"U–O": 2.09, "Ca–O": 2.33, "Ra–O": 2.86}, "neighbours": {"Ra1": "12 O (8 at 2.99 to 3.02 and 4 at 3.40 to 3.44 Å) [RaO₁₂ cuboctahedron]", "Ra2": "12 O (4 at 2.86 to 2.89 and 8 at 3.29 to 3.30 Å) [RaO₁₂ cuboctahedron]", "Ra3": "12 O at 2.98 to 3.30 Å [RaO₁₂ cuboctahedron]", "Ca": "6 O (2 at 2.33 and 4 at 2.38 Å) [CaO₆ octahedron]", "U1": "6 O (2 at 2.13 and 4 at 2.31 Å) [UO₆ octahedron]", "U2": "6 O (2 at 2.09, 2 at 2.16 and 2 at 2.23 Å) [UO₆ octahedron]", "O1 and O4": "2 U at 2.16 to 2.31 Å (165 to 169° apart) and 4 Ra at 2.86 to 3.44 Å", "O2 and O3": "1 U at 2.09 to 2.13 Å, 1 Ca at 2.33 to 2.38 Å and 4 Ra at 2.89 to 3.40 Å"}, "shortest_distances_of_other_pairs_Å": {"Ra–Ca": 3.84, "Ra–U": 3.84}, "lowest_mixture_of_other_formulas": [{"formula": "Ra3CaU2O9", "space_group": "P-3m1", "share_of_atoms": 0.75, "formation_energy_eV_per_atom": -3.423, "structure_is_by_analogy": true}, {"formula": "RaUO3", "space_group": "Pnma", "share_of_atoms": 0.25, "formation_energy_eV_per_atom": -3.38, "structure_is_by_analogy": true}], "energy_above_that_mixture_meV_per_atom": -2}, "structure": {"cell": {"a": 8.847, "b": 12.596, "c": 7.677, "beta": 125.02}, "sites": [["Ra", "2a", 0, 0, 0], ["Ra", "2b", 0, 0.5, 0], ["Ra", "4f", 0.25, 0.25, 0.5], ["Ca", "2c", 0, 0, 0.5], ["U", "2d", 0, 0.5, 0.5], ["U", "4e", 0.25, 0.25, 0], ["O", "4g", 0, 0.2729, 0], ["O", "4i", 0.2816, 0, 0.5407], ["O", "8j", 0.1115, 0.134, 0.7648], ["O", "8j", 0.1537, 0.3706, 0.7577]], "relaxed_in": "r²SCAN+U (U = 1 eV on uranium)", "before_relaxation": {"source": "a guess, made by putting other elements into another crystal's structure, with its cell estimated from like compounds, by learned potentials and a fit to DFT's volumes", "space_group": "Im-3m", "cell": {"a": 8.881}, "sites": [["Ra", "8c", 0.25, 0.25, 0.25], ["Ca", "2a", 0, 0, 0], ["U", "6b", 0, 0.5, 0.5], ["O", "12d", 0.25, 0, 0.5], ["O", "12e", 0.2642, 0, 0]]}}, "notes_on_the_results": {"notes": ["The crystal's relaxation began in space group Im-3m with 20 atoms in the primitive cell, and didn't keep that symmetry.", "Through its 12 O, each Ra shares faces with 6 Ra, 2 Ca and 6 U, and corners with 12 Ra. Through its 6 O, Ca shares faces with 8 Ra, and corners with 6 U. Through its 6 O, each U shares faces with 8 Ra, and corners with 2 Ca and 4 U (U–O–U 165 to 169°).", "Another structure of this formula, one built by analogy with a form of Ba₄CaU₃O₁₂, in space group I4/mmm, lies 4 meV per atom above the crystal, which counts as a tie, and has nearly the same volume.", "Occupations of the f shells' natural orbitals, out of 1 for each spin, with U = 1 eV on uranium: U1, majority 0.98, 0.96, 0.22, 0.11 × 2, 0.05, 0.04 and minority 0.15, 0.10 × 2, 0.05 × 2, 0.03, 0.00; U2, majority 1.00, 0.29, 0.22, 0.19, 0.10, 0.08, 0.07 and minority 0.22, 0.17, 0.14, 0.09, 0.08, 0.07, 0.00. These 5f orbitals are found without spin–orbit coupling, which would mix them, so the real states are combinations of them.", "The electrons with a U may settle in several states, and this is the lowest that a search found in this cell. The orbitals with a U have less symmetry than the starting structure, and the atoms were free to follow.", "Whether the band gap is direct is left open, since the calculated cell, of 40 atoms, is nearly 8 copies of a smaller one, whose bands it folds together.", "Its band edges weren't searched for again with spin–orbit coupling, so its gap with that may be too wide."]}, "run_times": {"relaxation_and_ground_state": ["r²SCAN+U single point, 11 runs (20 atoms): from 40 s (4×4×4 k-mesh, light settings) to 5.2 min (3×3×3 k-mesh, spin-polarised) on 4 vCPUs (Intel Xeon), summing to 34 min.", "r²SCAN+U single point, 20 runs (spin-polarised): from 44 s (40 atoms, 32 k-points, light settings) to 7.3 min (40 atoms, 63 k-points) on 16 vCPUs, summing to 55 min.", "r²SCAN+U search for the lowest filling of the orbitals, 3 runs (spin-polarised, light settings): from 2.0 min (40 atoms, 4 k-points) to 11 min (20 atoms, 2×2×2 k-mesh) on 4 vCPUs (Intel Xeon), summing to 22 min.", "r²SCAN+U relaxation, 11 runs (spin-polarised): from 2.0 min (20 atoms, 5×5×5 k-mesh, 4 steps) to 83 min (40 atoms, 30 k-points, 28 steps) on 16 vCPUs, summing to 3.7 h.", "r²SCAN+U single point with band energies, 3 runs (40 atoms, spin-polarised): from 2.9 min (12 k-points, bands at 8 k-points) to 18 min (54 k-points, bands at 48 k-points) on 16 vCPUs (Intel Xeon), summing to 35 min.", "r²SCAN+U+SOC single point with band energies (40 atoms, 12 k-points, bands at 8 k-points): 34 min on 16 vCPUs (Intel Xeon).", "Together these used 96 vCPU-hours."]}}